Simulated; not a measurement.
{"formula": "CeCoGe2", "space_group": "Cmcm", "property": "magnetic ground state among collinear orders", "method": {"name": "r²SCAN", "program": "dft", "known_error": "On compounds of Ce, Yb and the actinides in our tests, it told rightly whether a magnet has a net moment or is an antiferromagnet in 29 of 41, and gave moments to 30 of 43 that have no magnetic order."}, "notes": ["The moments are spins alone, and a site's is that within a sphere whose radius is about 0.4 of its atom's shortest bond.", "r²SCAN leaves the 4f electron of trivalent Ce at the Fermi level, which can make an insulator a metal. A partly filled 4f shell has several states in r²SCAN, and a calculation can end in one that is up to 0.1 eV per atom above the lowest.", "r²SCAN can give a metal moments that are too large, or that the real one lacks, and can choose the wrong order.", "The moment on Ce is the spin alone, without the orbital moment, which opposes the spin and is usually larger."], "caution": "Some of these results are doubtful; see the notes after them.", "structure": {"cell": {"a": 4.22, "b": 16.799, "c": 4.18}, "sites": [["Ce", "4c", 0, 0.1103, 0.25], ["Co", "4c", 0, 0.3197, 0.25], ["Ge", "4c", 0, 0.4564, 0.25], ["Ge", "4c", 0, 0.7501, 0.25]], "relaxed_in": "r²SCAN", "starting_structure": "a calculated one from the Materials Project"}, "values": {"magnetic_order": "antiferromagnetic", "kind_of_order_is_decided_in_this_method": true, "net_moment_μB_per_formula_unit": 0.0, "site_moments_μB": {"Ce": [0.82, -0.82], "Co": [0.84, -0.84]}, "list_of_orders": [{"order": "the ground state's order (spins opposed in half of the Co–Co pairs at 3.74 Å, all at 4.18 Å, all at 4.20 Å, half at 6.39 Å, all of the Ce–Ce pairs at 4.20 Å and half at 4.23 Å)", "energy_meV_per_magnetic_atom": -13.1}, {"order": "spins opposed in half of the Co–Co pairs at 3.74 Å, all at 4.18 Å, none at 4.20 Å, half at 6.39 Å, none of the Ce–Ce pairs at 4.20 Å and half at 4.23 Å (0.3 μB on Co)", "energy_meV_per_magnetic_atom": -7.7}, {"order": "spins opposed in none of the Ce–Ce pairs at 4.20 Å and all at 4.23 Å (no moment on Co)", "energy_meV_per_magnetic_atom": -6.1}, {"order": "parallel spins (0.1 μB on Co)", "energy_meV_per_magnetic_atom": 0}]}, "measured": ["Measurements find no magnetic order, down to 0.02 K, by electrical resistivity, on a single crystal (with about 4% of the cobalt missing; Garmroudi et al., arXiv:2603.13111, 2026)."], "ground_state": {"method": "r²SCAN", "program": "dft", "energy_above_hull_meV_per_atom": 0}, "notes_on_the_results": {"notes": ["By their coarse meshes of k-points, the list's energies can be several meV off.", "Co spins are opposed in half of the Co–Co pairs at 3.78 Å and in all at 4.18 Å. Ce spins are opposed in all of the Ce–Ce pairs at 4.18 Å and in all at 4.22 Å.", "This is the lowest state found from ten collinear starts. The list's distances and energies, per Ce or Co atom, are from rougher runs with fewer k-points, on the structure relaxed from parallel spins. With the two compared states relaxed and with the full k-points, this state lies 16.2 meV per Ce or Co atom below parallel spins. The list leaves out further states, from −6.1 up.", "In its magnetic order, a distortion strains the crystal by up to 0.3% and shifts atoms by up to 0.02 Å, which is averaged out in the structure that is given."]}}